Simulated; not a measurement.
{"title": "Later ligand exchange, on amorphous SiO₂ with 4.1 OH per nm²: first Si(OEt)₄ binds at O–H and loses OEt as EtOH; then the grafted group loses OEt as EtOH to another O–H; and in this step the grafted group loses OEt as EtOH to another O–H", "sort": "later ligand exchange", "process": "Steps of this sort occur in a precursor's half-cycle of atomic layer deposition. These molecules and this surface are one of many combinations that were calculated for comparison, and need not be a working process.", "equation": "O–H* + (O)₂Si(OEt)₂* → (O)₃Si(OEt)* + EtOH", "notation": "A star marks what is bound to the surface. The atoms before a grafted atom count the surface's hydrogens that its ligands have taken, and it may be bonded to more. OEt is ethoxo.", "surface": "amorphous SiO₂ with 4.1 OH per nm², carrying the product of O–H* + Si(OEt)₄ → O–Si(OEt)₃* + EtOH, and then of O–H* + O–Si(OEt)₃* → (O)₂Si(OEt)₂* + EtOH. Its Si atom is bonded to two O of the face's own", "molecules": ["Si(OEt)₄, tetraethoxysilane (TEOS)", "EtOH, ethanol"], "series": [{"series": "on several surfaces: first Si(OEt)₄ binds at X–H and loses OEt as EtOH; then the grafted group loses OEt as EtOH to another X–H; and in this step the grafted group loses OEt as EtOH to another X–H", "what_changes": "the surface", "here": "amorphous SiO₂ with 4.1 OH per nm²"}, {"series": "on amorphous SiO₂ with 4.1 OH per nm²: first SiL₄ binds at O–H and loses L as HL; then the grafted group loses L as HL to another O–H; and in this step the grafted group loses L as HL to another O–H", "what_changes": "the ligand L", "here": "OEt"}, {"series": "on amorphous SiO₂ with 4.1 OH per nm²: Si(OEt)₄ loses one OEt after another, the first as it arrives from the gas", "what_changes": "the number of ligands already lost", "here": 2}], "method": {"slab": "The slab was cut from a glass that the learned potential PET-MAD-S 1.6 quenched from the melt, and that r²SCAN+rVV10 relaxed to zero stress. Its lower part is held, and the cut bonds there are capped with H or OH. That potential chose which silanols to condense, and annealed the top, and r²SCAN+rVV10 then chose among several forms. This is one patch of 1.5 nm² of one glass, whose sites differ from each other and from other patches'. It has strained small rings, and hollows about 5 Å deep. The first exchange was kept to silanols with another Si's within 3.2 Å, so that a second is in reach. For this record DFT relaxed all but the 34 held atoms of the slab's 116 (Si₃₀C₄H₂₀O₆₂), in a periodic cell of 12.05 by 12.04 Å at 91° (1.45 nm²) that is 27.5 Å high.", "dft": "Plane-wave PAW DFT in our DFT code, with a cutoff of 540 eV (around which the plane waves fade out), the Γ point alone, Gaussian smearing of 0.01 eV and a dipole correction. Each gas is one molecule in a box, at the same cutoff. Structures were converged on r²SCAN+rVV10's own forces, to 0.03 eV/Å unless a doubt says otherwise, by our optimiser, in which a learned potential only chooses the next point. Each energy is then a single point with a search for lower electronic states, magnetic ones included. The values in HSE06-D3(BJ), rev-vdW-DF2, RPBE and ωB97M-V are such single points on r²SCAN+rVV10's structures, and not those methods' own minima or saddles. RPBE has no dispersion term, so can put a state that dispersion binds, as it does a large adsorbed molecule, far too high.", "search": "Paths were searched with the potential PET-MAD (PET-MAD-S 1.6, learned from r²SCAN without spin), with D3(BJ) added. From 6 choices of reacting atoms it relaxed 224 poses with the bonds half made, tried to climb from 32 of them to saddles, and drove the bonds from 20 other starts, and found 49 paths, repeats included. A second learned potential made 186 further searches for saddles. The path that is given began as the second potential's proposal. 9 of the lowest paths were then tried in DFT. The record gives one that runs downhill from the gas if there is one, and otherwise the lowest, preferring those without side reactions. Each saddle has a negative curvature in DFT, and was followed down on both sides. A lower path, or another reaction altogether, may exist.", "clusters": "A value “on a cluster” is the slab's in ωB97M-V, plus the named method's less ωB97M-V's on C2H12O5Si2, which is cut from each structure around the reacting atoms, with H on its 6 cut bonds. A gas is its own cluster. Those runs are our DFT code's, all-electron and scalar-relativistic, with the functionals in x2c-TZVPPall with added diffuse functions, and with no counterpoise correction. CCSD(T) is on restricted Hartree–Fock orbitals, with a frozen core and frozen natural orbitals, in x2c-TZVPPall, and MP2 adds the step to x2c-QZVPPall with diffuse functions, without extrapolating. Whatever the cluster leaves out, such as most of a molecule's binding by dispersion, stays the hybrid's. As a test of the cut, the change from r²SCAN+rVV10 to ωB97M-V in the barrier differs by 0.07 eV between cluster and slab, or 4% of that value.", "zero_point_terms": "They are harmonic, from the vibrations of 15 atoms at and around the reacting bonds, with all the others held. Each is for r²SCAN+rVV10's own states, and needn't suit a method whose value is between others.", "warnings": "The optimiser's points go through the program's interface for dynamics, which can warn of a trajectory's energy whenever the search jumps to an unrelated structure. A real change of electronic state at a given structure shows against its single point, and is then listed as a doubt."}, "known_errors": ["This sort of step missed our check against measurements. Against 4 measured apparent activation energies, of silanes with silica's OH and of water with Al–CH₃, with zero-point terms added, r²SCAN+rVV10 was off by 0.27 eV on average (31% of their mean size), and too low in 2. On the same structures the error was 0.26 eV (30%) in HSE06-D3(BJ), 0.28 eV (33%) in rev-vdW-DF2, 0.48 eV (56%) in RPBE. Of 5 differences over 0.3 eV between those cases, r²SCAN+rVV10 had the right sign in 3, and was off by 0.45 eV (55%) on average. One reference was measured in supercritical CO₂, and one is our slope through two measured rates. No barrier of a metal precursor, or on a nitride, was checked. As a rough test of energies, one molecule's ligand exchanges in r²SCAN+rVV10 released this share of a whole cycle's measured heat, which includes the film's condensation: 72% for Al₂O₃.", "In 97 random steps of this kind, searched with one potential, a second search with twice the tries found a path more than 0.1 eV lower, or one with no barrier, in 16, where barriers averaged 0.9 eV. Three slower ones hadn't ended, and neither search can find a mechanism that wasn't among its routes.", "On our structures, mostly of non-metals, VASP's single points repeated 133 of r²SCAN+rVV10's barriers to 0.008 eV on average (1% of their mean size), and 159 reaction energies to 0.012 eV (1%). A finer k-mesh moved such values by under 0.01 eV on average (under 1%), and by 0.17 eV at most.", "Energies are electronic ones, extrapolated to no smearing, with no zero-point, thermal or entropy terms and no spin–orbit coupling. They hold for this slab and coverage, and the slab's size wasn't varied for this case."], "doubts": ["Some of these results are doubtful; see the notes after them."], "reacting_bonds": {"site_and_mechanism": "at an OH bonded to one Si, with that group's own hydrogen", "bonds_to_form": ["H97–O103", "Si100–O98"], "bonds_to_break": ["O98–H97", "Si100–O103"]}, "outcome": "Two saddles were found on the path.", "values": [{"quantity": "barrier", "definition": "The energy of saddle 1 less that of the surface before the step. It's the path's largest rise from a minimum to a later saddle. The path itself starts 0.28 eV above the latter, and no barrier between those two was calculated.", "eV": {"r²SCAN+rVV10": 1.81, "CCSD(T) on a cluster": 1.87, "HSE06-D3(BJ)": 1.87, "rev-vdW-DF2": 1.72, "RPBE": 2.07, "ωB97M-V": 1.8}, "agreement": "The slab's 4 methods with dispersion span 0.15 eV, or 8% of r²SCAN+rVV10's value.", "zero_point_term_to_add_eV": {"r²SCAN+rVV10": -0.04}}, {"quantity": "reverse barrier", "definition": "The energy of saddle 1 less that of the path's end. It's the largest such rise on the way back from the path's end.", "eV": {"r²SCAN+rVV10": 0.88, "CCSD(T) on a cluster": 0.95, "HSE06-D3(BJ)": 0.98, "rev-vdW-DF2": 0.93, "RPBE": 1.14, "ωB97M-V": 0.88}, "agreement": "The slab's 4 methods with dispersion span 0.10 eV, or 11% of r²SCAN+rVV10's value.", "zero_point_term_to_add_eV": {"r²SCAN+rVV10": -0.03}}, {"quantity": "reaction energy", "definition": "The energy of the products apart less that of the surface before the step. It's negative where the step releases energy. The surface after was relaxed from this path's end, and may not be in its lowest form.", "eV": {"r²SCAN+rVV10": 1.75, "CCSD(T) on a cluster": 1.71, "HSE06-D3(BJ)": 1.7, "rev-vdW-DF2": 1.56, "RPBE": 1.03, "ωB97M-V": 1.71}, "agreement": "The slab's 4 methods with dispersion agree on the sign, and span 0.19 eV, or 11% of r²SCAN+rVV10's value. RPBE, without dispersion, has the same sign as r²SCAN+rVV10.", "zero_point_term_to_add_eV": {"r²SCAN+rVV10": -0.08}}, {"quantity": "reaction energy to the lowest product found", "definition": "The same equation's energy, to the lowest product of a separate search over sites and conformers, which a learned potential proposed and DFT relaxed. No path to that product was calculated. This case's series take this value. Its route or site, before it relaxed: at an OH bonded to one Si, with that group's own hydrogen. In it O92 is bonded to Si71 and Si100; Si100 is bonded to O111, O99, O92 and O96.", "eV": {"r²SCAN+rVV10": 1.58, "HSE06-D3(BJ)": 1.59, "rev-vdW-DF2": 1.46, "RPBE": 1.04, "ωB97M-V": 1.54}, "agreement": "The slab's 4 methods with dispersion agree on the sign, and span 0.13 eV, or 8% of r²SCAN+rVV10's value. RPBE, without dispersion, has the same sign as r²SCAN+rVV10."}, {"quantity": "reaction energy before anything leaves", "definition": "The energy of the path's end less that of the surface before the step.", "eV": {"r²SCAN+rVV10": 0.94, "CCSD(T) on a cluster": 0.92, "HSE06-D3(BJ)": 0.9, "rev-vdW-DF2": 0.79, "RPBE": 0.92, "ωB97M-V": 0.92}, "agreement": "The slab's 4 methods with dispersion agree on the sign, and span 0.15 eV, or 16% of r²SCAN+rVV10's value. RPBE, without dispersion, has the same sign as r²SCAN+rVV10.", "zero_point_term_to_add_eV": {"r²SCAN+rVV10": -0.01}}, {"quantity": "desorption energy of what leaves", "definition": "The energy of the products apart less that of the path's end. It includes the surface's relaxation afterwards, and no barrier to it was searched for.", "eV": {"r²SCAN+rVV10": 0.81, "CCSD(T) on a cluster": 0.79, "HSE06-D3(BJ)": 0.8, "rev-vdW-DF2": 0.77, "RPBE": 0.11, "ωB97M-V": 0.79}, "agreement": "The slab's 4 methods with dispersion agree on the sign, and span 0.04 eV, or 5% of r²SCAN+rVV10's value. RPBE, without dispersion, has the same sign as r²SCAN+rVV10.", "zero_point_term_to_add_eV": {"r²SCAN+rVV10": -0.07}}], "rate_constants": {"about": "log₁₀ of rates in s⁻¹ over one saddle at one site, by harmonic transition-state theory. Each takes its method's energies, and r²SCAN+rVV10's quantum vibrations of the atoms that the zero-point terms cover, with those under 50 cm⁻¹ raised to that. The spread is that of the methods with dispersion. It isn't the whole error, since tunnelling, other paths, anharmonic motion and the other atoms' entropy are left out. None is given where a barrier is too low for the theory, or from a molecule that the method binds by under 3kT. They haven't been checked against measurements, and aren't rates of growth or etching.", "tables": [{"of": "From the surface before the step over saddle 1.", "rates": [{"celsius": 100, "log10_per_second": {"r²SCAN+rVV10": -11.5, "CCSD(T) on a cluster": -12.3, "HSE06-D3(BJ)": -12.3, "rev-vdW-DF2": -10.3, "RPBE": -14.9, "ωB97M-V": -11.4}, "spread_in_decades": 2.0}, {"celsius": 200, "log10_per_second": {"r²SCAN+rVV10": -6.4, "CCSD(T) on a cluster": -7.0, "HSE06-D3(BJ)": -7.0, "rev-vdW-DF2": -5.5, "RPBE": -9.1, "ωB97M-V": -6.3}, "spread_in_decades": 1.5}, {"celsius": 300, "log10_per_second": {"r²SCAN+rVV10": -3.1, "CCSD(T) on a cluster": -3.6, "HSE06-D3(BJ)": -3.6, "rev-vdW-DF2": -2.3, "RPBE": -5.3, "ωB97M-V": -3.0}, "spread_in_decades": 1.3}, {"celsius": 400, "log10_per_second": {"r²SCAN+rVV10": -0.8, "CCSD(T) on a cluster": -1.2, "HSE06-D3(BJ)": -1.2, "rev-vdW-DF2": -0.1, "RPBE": -2.7, "ωB97M-V": -0.7}, "spread_in_decades": 1.1}]}, {"of": "Backwards from the path's end over saddle 1. The molecule can desorb instead, so this doesn't rank gases by how readily they react.", "rates": [{"celsius": 100, "log10_per_second": {"r²SCAN+rVV10": 0.5, "CCSD(T) on a cluster": -0.4, "HSE06-D3(BJ)": -0.8, "rev-vdW-DF2": -0.2, "RPBE": null, "ωB97M-V": 0.4}, "spread_in_decades": 1.3}, {"celsius": 200, "log10_per_second": {"r²SCAN+rVV10": 2.9, "CCSD(T) on a cluster": 2.2, "HSE06-D3(BJ)": 1.9, "rev-vdW-DF2": 2.3, "RPBE": null, "ωB97M-V": 2.8}, "spread_in_decades": 1.0}, {"celsius": 300, "log10_per_second": {"r²SCAN+rVV10": 4.5, "CCSD(T) on a cluster": 3.9, "HSE06-D3(BJ)": 3.6, "rev-vdW-DF2": 4.0, "RPBE": null, "ωB97M-V": 4.4}, "spread_in_decades": 0.9}, {"celsius": 400, "log10_per_second": {"r²SCAN+rVV10": 5.6, "CCSD(T) on a cluster": 5.1, "HSE06-D3(BJ)": 4.9, "rev-vdW-DF2": 5.2, "RPBE": null, "ωB97M-V": 5.5}, "spread_in_decades": 0.7}]}]}, "states": {"about": "All of these are r²SCAN+rVV10's, unless a key names another method. An atom's number is its place in the cell, and a bonded neighbour is any atom within about 1.3 times the sum of the covalent radii, which at a saddle can be a mere contact. Energies count from the surface before the step, with any arriving gas far away. An imaginary wavenumber is from DFT's curvature along a direction that the optimiser's model gave, so its size is a lower limit. A slab's gap and edges are those of the whole thin slab at its k-points, surface states and underside included, so they aren't the material's own. Where a molecule has no bound empty level, its LUMO is a state of its box. The dipole is the whole cell's, and is positive where its positive end is on top.", "in_order": [{"state": "the surface before the step", "is": "a minimum", "energy_eV": 0.0, "lengths_Å": {"H97–O103": 2.86, "Si100–O98": 3.37, "O98–H97": 0.97, "Si100–O103": 1.62}, "bonded_neighbours_Å": {"H97": "O98 0.97", "O98": "H97 0.97, Si74 1.60", "Si100": "O111 1.61, O103 1.62, O99 1.63, O96 1.66", "O103": "C102 1.45, Si100 1.62"}, "bader_charges_e": {"H97": 0.64, "O98": -1.47, "Si100": 3.33, "O103": -1.42}, "gap_eV": {"r²SCAN+rVV10": 5.99, "HSE06-D3(BJ)": 7.06}, "band_edges_from_the_vacuum_eV": {"r²SCAN+rVV10": {"highest_filled": -7.51, "lowest_empty": -1.52}, "HSE06-D3(BJ)": {"highest_filled": -8.37, "lowest_empty": -1.31}}, "dipole_e_Å": -0.19}, {"state": "the path's start", "is": "a minimum", "energy_eV": 0.28, "lengths_Å": {"H97–O103": 1.73, "Si100–O98": 3.46, "O98–H97": 0.98, "Si100–O103": 1.62}}, {"state": "saddle 1", "is": "a saddle", "energy_eV": 1.81, "lengths_Å": {"H97–O103": 1.02, "Si100–O98": 2.28, "O98–H97": 1.59, "Si100–O103": 1.74}, "angles_deg": {"O98–H97–O103": 124, "Si100–O103–H97": 99, "H97–O98–Si100": 65, "O103–Si100–O98": 69}, "imaginary_wavenumber_per_cm": 217, "bonded_neighbours_Å": {"H97": "O103 1.02", "O98": "Si74 1.58", "Si100": "O111 1.60, O96 1.61, O99 1.67, O103 1.74", "O103": "H97 1.02, C102 1.48, Si100 1.74"}, "bader_charges_e": {"H97": 0.67, "O98": -1.58, "Si100": 3.33, "O103": -1.33}, "gap_eV": {"r²SCAN+rVV10": 5.77, "HSE06-D3(BJ)": 6.81}, "dipole_e_Å": -0.05}, {"state": "intermediate 1", "is": "a minimum", "energy_eV": 1.17, "lengths_Å": {"H97–O103": 0.98, "Si100–O98": 1.72, "O98–H97": 2.42, "Si100–O103": 1.91}}, {"state": "saddle 2", "is": "a saddle", "energy_eV": 1.39, "lengths_Å": {"H97–O103": 0.97, "Si100–O98": 1.71, "O98–H97": 2.22, "Si100–O103": 1.99}, "angles_deg": {"O98–H97–O103": 91, "Si100–O103–H97": 110, "H97–O98–Si100": 78, "O103–Si100–O98": 82}, "imaginary_wavenumber_per_cm": 111, "bonded_neighbours_Å": {"H97": "O103 0.97", "O98": "Si74 1.61, Si100 1.71", "Si100": "O111 1.64, O96 1.65, O99 1.71, O98 1.71, O103 1.99", "O103": "H97 0.97, C102 1.46, Si100 1.99"}, "bader_charges_e": {"H97": 0.63, "O98": -1.67, "Si100": 3.35, "O103": -1.22}, "gap_eV": {"r²SCAN+rVV10": 5.47, "HSE06-D3(BJ)": 6.52}, "dipole_e_Å": 0.05}, {"state": "the path's end", "is": "a minimum", "energy_eV": 0.94, "lengths_Å": {"H97–O103": 0.97, "Si100–O98": 1.63, "O98–H97": 3.22, "Si100–O103": 3.34}, "bonded_neighbours_Å": {"H97": "O103 0.97", "O98": "Si74 1.63, Si100 1.63", "Si100": "O96 1.61, O111 1.63, O98 1.63, O99 1.66", "O103": "H97 0.97, C102 1.44"}, "bader_charges_e": {"H97": 0.61, "O98": -1.68, "Si100": 3.34, "O103": -1.18}, "gap_eV": {"r²SCAN+rVV10": 5.46, "HSE06-D3(BJ)": 6.57}, "dipole_e_Å": -0.05}, {"state": "the surface after the step", "is": "a minimum", "lengths_Å": {"Si100–O98": 1.64}, "bonded_neighbours_Å": {"O98": "Si74 1.63, Si100 1.64", "Si100": "O111 1.61, O96 1.61, O98 1.64, O99 1.67"}, "bader_charges_e": {"O98": -1.68, "Si100": 3.34}, "gap_eV": {"r²SCAN+rVV10": 5.79, "HSE06-D3(BJ)": 6.87}, "band_edges_from_the_vacuum_eV": {"r²SCAN+rVV10": {"highest_filled": -7.42, "lowest_empty": -1.63}, "HSE06-D3(BJ)": {"highest_filled": -8.29, "lowest_empty": -1.42}}, "dipole_e_Å": -0.19}, {"state": "the leaving gas", "is": "a molecule of C₂H₆O", "lengths_Å": {"H97–O103": 0.96}, "bonded_neighbours_Å": {"H97": "O103 0.96", "O103": "H97 0.96, C102 1.43"}, "bader_charges_e": {"H97": 0.56, "O103": -1.11}, "homo_lumo_gap_eV": {"r²SCAN+rVV10": 6.35, "HSE06-D3(BJ)": 6.97}}]}, "structures": {"about": "Positions in Å of the reacting groups and the atoms that hold them, with the vacuum along +z. The slab is periodic in its plane, so two bonded atoms may be printed a cell apart. The minima and saddles are r²SCAN+rVV10's.", "the path's start": "Si74 7.39 1.83 14.89; O96 8.50 5.23 15.64; H97 8.11 2.95 16.63; O98 7.27 2.64 16.25; O99 11.10 5.48 15.90; Si100 9.74 5.02 16.67; C101 11.88 3.13 18.14; C102 10.39 2.84 18.15; O103 9.73 3.43 17.01; H104 12.07 4.19 18.28; H105 12.36 2.59 18.96; H106 12.32 2.80 17.20; H107 10.20 1.77 18.06; H108 9.92 3.21 19.06; O111 9.62 5.93 18.00", "saddle 1": "Si74 7.70 1.77 14.89; O96 8.44 5.12 15.42; H97 9.93 2.40 16.27; O98 8.38 2.63 16.04; O99 10.90 5.54 15.98; Si100 9.62 4.52 16.34; C101 13.06 3.08 15.87; C102 11.94 3.03 16.86; O103 10.64 3.12 16.16; H104 13.05 4.02 15.32; H105 14.01 2.99 16.39; H106 12.98 2.26 15.16; H107 11.90 2.09 17.41; H108 11.96 3.86 17.56; O111 9.33 4.61 17.91", "saddle 2": "Si74 7.76 1.90 14.83; O96 8.15 5.29 15.60; H97 10.34 2.15 16.88; O98 8.53 2.88 15.84; O99 10.67 5.11 15.62; Si100 9.30 4.34 16.30; C101 12.40 4.36 18.08; C102 11.45 3.19 18.19; O103 10.68 3.06 16.96; H104 11.86 5.30 17.99; H105 13.01 4.39 18.99; H106 13.07 4.25 17.22; H107 11.99 2.25 18.31; H108 10.75 3.32 19.01; O111 9.09 4.67 17.89", "the path's end": "Si74 7.74 1.92 14.75; O96 8.04 5.54 15.79; H97 11.04 3.25 17.71; O98 8.55 3.00 15.67; O99 10.57 5.03 15.42; Si100 9.18 4.44 16.11; C101 13.52 3.15 15.76; C102 12.90 3.54 17.08; O103 11.76 2.71 17.34; H104 12.80 3.29 14.95; H105 14.40 3.76 15.55; H106 13.82 2.10 15.77; H107 13.62 3.41 17.90; H108 12.60 4.59 17.07; O111 9.47 4.29 17.70"}, "notes_on_the_results": {"doubts": ["The step draws O99 and O98, which are to hold Si100, from 4.7 to 2.9 Å apart. Its energies include any strain of that, and may be far lower at a closer pair."]}, "run_times": ["search for the lowest product with the learned potential PET-MAD and D3(BJ), 3 runs (116 to 134 atoms): 624 to 1,286 s each on 16 vCPUs (AMD EPYC, Intel Xeon).", "first guesses at the step's saddles with the learned potential PET-MAD and D3(BJ), 3 runs (116 to 134 atoms): 437 to 700 s each on 16 vCPUs (AMD EPYC, Intel Xeon).", "relaxations with a learned potential, and not DFT, 3 runs (107 to 125 atoms): 18 to 87 s each on one shared H100.", "checks of the proposed structures with the learned potential PET-MAD and D3(BJ), 4 runs (116 to 134 atoms): 65 to 168 s each on 8 vCPUs (AMD EPYC, Intel Xeon).", "r²SCAN+rVV10 relaxation in our DFT code, with the learned potential PET-MAD choosing the steps, 16 runs (101 to 125 atoms): 30 to 336 s each on 16 vCPUs (AMD EPYC, Intel Xeon).", "r²SCAN+rVV10 single point in our DFT code, with a search for lower electronic states, 21 runs (101 to 125 atoms): 40 to 134 s each on 16 vCPUs (AMD EPYC, Intel Xeon).", "r²SCAN+rVV10 relaxation of a molecule in our DFT code, with the learned potential PET-MAD choosing the steps (33 atoms): 28 s on 16 vCPUs (AMD EPYC).", "r²SCAN+rVV10 single point of a molecule in our DFT code, with a search for lower electronic states (33 atoms): 28 s on 16 vCPUs (AMD EPYC).", "search for the step's paths with the learned potential PET-MAD and D3(BJ) (116 atoms): 3,734 s on 16 vCPUs (Intel Xeon).", "searches for saddles and their ends with a learned potential, and not DFT, 3 runs (116 atoms): 43 to 470 s each on one shared H100.", "turning groups about their bonds, with no energies: 3 s on 4 vCPUs (AMD EPYC).", "r²SCAN+rVV10 search for saddles and their ends in our DFT code, with the learned potential PET-MAD choosing the steps (116 atoms): 2,572 s on 16 vCPUs (Intel Xeon).", "r²SCAN+rVV10 relaxation of a molecule in our DFT code, with the learned potential PET-MAD choosing the steps, 2 runs (9 atoms): 32 to 43 s each on 8 vCPUs (AMD EPYC, Intel Xeon).", "r²SCAN+rVV10 single point of a molecule in our DFT code, with a search for lower electronic states, 2 runs (9 atoms): 37 to 72 s each on 8 vCPUs (Intel Xeon).", "rev-vdW-DF2 single point in our DFT code, with a search for lower electronic states, 2 runs (107 to 116 atoms): 42 to 44 s each on 16 vCPUs (AMD EPYC).", "RPBE single point in our DFT code, with a search for lower electronic states, 2 runs (107 to 116 atoms): 21 to 55 s each on 16 vCPUs (AMD EPYC, Intel Xeon).", "HSE06-D3(BJ) single point in our DFT code, with a search for lower electronic states, 2 runs (107 to 116 atoms): 14 to 26 s each on one H100.", "ωB97M-V single point in our DFT code, with a search for lower electronic states, 2 runs (107 to 116 atoms): 25 to 26 s each on one H100.", "rev-vdW-DF2 single point of a molecule in our DFT code, with a search for lower electronic states (9 atoms): 60 s on 8 vCPUs (Intel Xeon).", "RPBE single point of a molecule in our DFT code, with a search for lower electronic states (9 atoms): 21 s on 8 vCPUs (Intel Xeon).", "HSE06-D3(BJ) single point of a molecule in our DFT code, with a search for lower electronic states (9 atoms): 44 s on 8 vCPUs (Intel Xeon).", "ωB97M-V single point of a molecule in our DFT code, with a search for lower electronic states (9 atoms): 122 s on 8 vCPUs (Intel Xeon).", "rev-vdW-DF2 single points on 4 structures in our DFT code, with a search for lower electronic states (116 atoms): 162 s on 16 vCPUs (AMD EPYC).", "RPBE single points on 4 structures in our DFT code, with a search for lower electronic states (116 atoms): 97 s on 16 vCPUs (AMD EPYC).", "HSE06-D3(BJ) single points on 4 structures in our DFT code, with a search for lower electronic states (116 atoms): 54 s on one H100.", "ωB97M-V single points on 4 structures in our DFT code, with a search for lower electronic states (116 atoms): 100 s on one H100.", "r²SCAN+rVV10 force constants by finite differences in our DFT code, 5 runs (107 to 116 atoms): 258 to 1,864 s each on 16 vCPUs (AMD EPYC, Intel Xeon).", "r²SCAN+rVV10 force constants by finite differences in our DFT code (9 atoms): 456 s on 8 vCPUs (Intel Xeon).", "single points of a molecule or a capped cluster in HSE06-D3(BJ), ωB97M-V, r²SCAN+rVV10, in a triple-zeta basis, in our DFT code, 6 runs (9 to 21 atoms): 19 to 54 s each on 8 vCPUs (Intel Xeon).", "CCSD(T) of a molecule or a capped cluster in a triple-zeta basis, with MP2 in a quadruple-zeta one, in our DFT code, 5 runs (12 to 21 atoms): 26 to 244 s each on 16 vCPUs (AMD EPYC, Intel Xeon).", "CCSD(T) of a molecule or a capped cluster in a triple-zeta basis, with MP2 in a quadruple-zeta one, in our DFT code (9 atoms): 42 s on 8 vCPUs (Intel Xeon)."]}